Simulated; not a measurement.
{"formula": "FeV2O4", "space_group": "C2/c", "property": "the elastic constants, and the bulk, shear and Young's moduli, in a hybrid", "method": {"name": "small strains in a hybrid, starting from the crystal as relaxed in r²SCAN0", "program": "dft", "run_in": "r²SCAN0", "as_run": ["The DFT code strained the relaxed crystal in r²SCAN0. Its stresses aren't corrected for its coarse k-mesh, since r²SCAN may not hold this insulator's state."], "by_quantity": ["elastic constant C₁₁, elastic constant C₁₂, elastic constant C₁₃, elastic constant C₃₃, elastic constant C₄₄, elastic constant C₆₆: r²SCAN0; in the listed cell's axes, as a mean over any domains of the calculated Fddd structure"], "in_general": "The crystal is strained slightly along each independent direction, in the hybrid that relaxed it and its own magnetic order. Each cell's atoms are relaxed on a coarse k-mesh, and r²SCAN's change of stress on a fine one corrects for that, except in a magnetic or correlated insulator, or where a strain nearly closes r²SCAN's gap. The moduli are Hill's means at 0 K. The DFT code relaxes the crystal and each strained cell's atoms, and gives the stresses. Our own scripts combine them and fit the constants."}, "caution": "Some of these results are doubtful; see the notes after them.", "structure": {"cell": {"a": 8.514, "b": 8.17, "c": 6.074, "beta": 134.47}, "sites": [["Fe", "4e", 0, 0.375, 0.25], ["V", "4a", 0, 0, 0], ["V", "4c", 0.25, 0.25, 0], ["O", "8f", 0.0038, 0.2436, 0.9746], ["O", "8f", 0.2209, 0.0065, 0.9597]], "relaxed_in": "r²SCAN0", "starting_structure": "a measured one from the Crystallography Open Database"}, "values": {"bulk_modulus_in_GPa": 193, "shear_modulus_in_GPa": 64, "Young's_modulus_in_GPa": 172}, "notes_on_the_results": {"notes": ["The DFT code strained the relaxed crystal in r²SCAN0. Its stresses aren't corrected for its coarse k-mesh, since r²SCAN may not hold this insulator's state.", "Elastic constants in GPa (atoms relaxed under strains of about 1%, x along a and y in the plane of a and b): C₁₁ = 255, C₁₂ = 179, C₁₃ = 171, C₂₂ = 202, C₂₃ = 154, C₃₃ = 304, C₄₄ = 92.3, C₅₅ = 92.8, C₆₆ = 92.0, C₁₅ = 1.1, C₂₅ = 0.6, C₃₅ = −1.8, C₄₆ = 0.1.", "A polycrystal, by Hill's mean: bulk modulus 193 GPa, shear modulus 63.7 GPa, Young's modulus 172 GPa, Poisson's ratio 0.35."]}, "run_times": {"this_calculation": ["r²SCAN0 relaxation in a fixed cell for the elastic constants, 9 runs (14 atoms, 75 k-points, spin-polarised): from 7.2 min (4 steps) to 69 min (7 steps) on 16 vCPUs (AMD EPYC), summing to 4.0 h."]}}